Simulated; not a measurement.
{"formula": "CaAl4S7", "space_group": "Pmn2_1", "property": "point defect", "of": {"defect": "interstitial Al"}, "method": {"name": "HSE06 supercell at one k-point, with the atoms held where r²SCAN left them after a search in PBEsol, and corrected for its size", "program": "VASP 6.6.1, with our DFT code for the band gap and the permittivities, and pydefect 0.10.1 for the correction"}, "notes": ["Charges from +3 to −1 were calculated, in a supercell of 96 atoms whose images lie 12.5 Å apart. There, at one mean-value k-point, away from Γ, VASP relaxed twelve defect structures with PBEsol, and then, with r²SCAN, the best at each charge that the defect held. A relaxation stops, often at its first step in the second functional, once it is predicted to gain under 4 meV more in the first or 8 meV in the second, and that gain is counted. One that runs out of steps may have up to 50 meV left. The size correction (after Kumagai and Oba) uses a static permittivity of 6.9 to 8.2 by axis.", "The remaining notes are on the crystal's structure and ground state.", "The gap in r²SCAN is typically 20 to 30% too narrow, by our tests."], "caution": "Some of these results are doubtful; see the notes after them.", "values": {"host_band_gap_eV": 4.52, "stable_charges": [3, 2, 1, -1], "further_charges_may_be_stable": true, "transition_levels": [{"charges": "+3/+2", "above_valence_band_eV": 0.93, "below_conduction_band_eV": 3.59}, {"charges": "+2/+1", "above_valence_band_eV": 2.05, "below_conduction_band_eV": 2.47}, {"charges": "+1/-1", "above_valence_band_eV": 3.78, "below_conduction_band_eV": 0.74}]}, "structure": {"cell": {"a": 15.119, "b": 6.263, "c": 6.065}, "sites": [["Ca", "2a", 0, 0.0793, 0], ["Al", "4b", 0.1203, 0.6522, 0.2228], ["Al", "4b", 0.2493, 0.8352, 0.7341], ["S", "2a", 0, 0.812, 0.3603], ["S", "4b", 0.1184, 0.7286, 0.8612], ["S", "4b", 0.1191, 0.3064, 0.3114], ["S", "4b", 0.2448, 0.8176, 0.3543]], "relaxed_in": "r²SCAN", "starting_structure": "a guess, made by putting other elements into another crystal's structure, and relaxing or resizing it with learned potentials"}, "ground_state": {"method": "r²SCAN", "program": "our DFT code", "energy_above_hull_meV_per_atom": 53, "magnetic_order": "none"}, "notes_on_the_results": {"notes": ["VASP then ran HSE06 on five of the defect's structures and on the perfect cell, with the atoms held. Those are the states that were stable in r²SCAN or might become so, and the hybrid hasn't tested any other charge. The valence-band top is the perfect cell's highest level, moved by r²SCAN's step from its k-point to the true top, and the gap of 4.5 eV is HSE06's by our DFT code.", "As the Fermi level rises through the gap, the defect's charge goes from +3 to +2, then +1, then −1. (+3/+2) lies 0.93 eV above the valence-band top and 3.59 eV below the conduction-band bottom. (+2/+1) lies 2.05 eV above the valence-band top and 2.47 eV below the conduction-band bottom. (+1/−1) lies 3.78 eV above the valence-band top and 0.74 eV below the conduction-band bottom. It takes more than one electron at once, but there the charge 0 lies 0.06 eV higher, so near that a negative U isn't shown.", "Counting from the valence-band top, the study from r²SCAN's energies, in the same gap, has (+3/+2) at 0.90 eV; (+2/+1) at 2.26 eV; (+1/−1) at 3.78 eV.", "At a charge of +3, it has 3 S at 2.18 Å, and one Ca atom has moved 2.2 Å away from it. At a charge of +2, with one unpaired electron and 45% of the atoms' spin on one Al, it has 3 S at 2.28 to 2.31 Å, and one Ca atom has moved 2.1 Å away from it. At a charge of +1, it has 3 S at 2.54 to 2.61 Å. At a charge of −1, it has 2 S at 2.43 Å and 2 Al at 2.91 Å.", "Each charge's spin was chosen at a k-point that splits degenerate levels, and in PBEsol unless another came close there, so a higher one may be the true one. Only its likeliest places were calculated, so a lower one may have been missed. At a charge of +3 and +2 it has pushed one Ca so far that it may have taken that atom's site, and left that atom as the interstitial. The two may then cost less apart. Only the nearest neighbours are listed, so longer bonds may be left out.", "HSE06 often makes so wide a gap too narrow, by a few tenths of an eV or, in the widest, by over 2 eV, so levels may lie further from one edge or both than is given, and one just inside the true gap may be missed."], "on_the_method": {"known_error": "This sort of defect wasn't checked systematically, but donors' levels deeper than 0.1 eV were 0.3 eV from measured ones on average, and anion vacancies' 0.5 eV."}}, "run_times": {"this_property": ["Our DFT code, r²SCAN single point (24 atoms, 18 k-points): 22 s on 4 vCPUs (AMD EPYC).", "Our DFT code, HSE06 single point with band energies (24 atoms, 12 k-points, bands at 5 k-points): 2.7 min on 16 vCPUs (AMD EPYC).", "Our DFT code, r²SCAN single point with band energies (24 atoms, 36 k-points, bands at 4 k-points): 35 s on 4 vCPUs (AMD EPYC).", "Our DFT code, r²SCAN DFPT Γ-point phonons, permittivity and Born charges with their ground state (24 atoms, 18 k-points, further k-points of its own for the field's response): 76 s on 16 vCPUs (AMD EPYC).", "pydefect, finite-size charge corrections, 18 runs: 2 to 3 s each on 4 vCPUs (AMD EPYC), summing to 42 s.", "Its runs, timed or not, include those on the perfect crystal, and the semilocal search for the defect's structures."]}}